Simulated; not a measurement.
{"material": "amorphous Si₈₁Ba₁₉ oxynitride with 77% N", "nominal_atomic_percent": {"Ba": 8.24, "N": 43.62, "O": 13.03, "Si": 35.11}, "how_its_cells_were_made": "The learned potential PET-MAD-S 1.6 cooled 6 melts of about 99 atoms (starting temperature 3900 to 4400 K) at 86 to 96 K/ps, with its pressure corrected to DFT's, to 45% of their starting temperature, and then to 300 K in a few ps. VASP, in r²SCAN+rVV10 without spin, then relaxed each glass's atoms and volume at 0 K. Springs kept the hot anions from pairing. So fast a quench leaves more disorder than a real glass has, and the composition may really crystallise or unmix.", "cell": "Number 1 of 6. One cell's values scatter about the glass's.", "atoms_in_the_cell": {"Ba": 8, "N": 42, "O": 13, "Si": 34}, "structure": {"method": "A learned potential's quench, last relaxed in r²SCAN+rVV10 by our DFT code.", "cubic_cell_side_angstrom": 10.93, "positions_angstrom": {"Ba": [[1.68, 7.08, 5.33], [3.4, 9.23, 1.45], [8.47, 1.24, 2.09], [8.38, 7.68, 2.16], [0.95, 5.55, 1.09], [9.55, 3.47, 9.46], [3.01, 4.31, 8.29], [8.28, 7.36, 8.98]], "N": [[7.36, 4.55, 0.92], [7.93, 10.26, 0.08], [2.82, 0.75, 6.39], [7.93, 1.72, 5.83], [9.84, 9.53, 9.09], [2.43, 0.68, 9.54], [4.15, 4.88, 4.07], [3.56, 7.39, 10.13], [5.59, 8.59, 3.26], [2.59, 2.29, 3.94], [0.9, 9.76, 10.75], [5.19, 3.86, 10.21], [4.0, 2.07, 1.19], [7.38, 10.67, 4.02], [10.45, 7.04, 10.53], [6.16, 2.72, 3.13], [10.19, 4.6, 5.29], [8.4, 5.07, 7.62], [1.48, 1.01, 1.5], [5.35, 9.35, 10.69], [6.98, 2.89, 8.27], [6.68, 10.91, 7.1], [10.37, 10.16, 2.21], [8.89, 0.85, 8.45], [2.32, 3.37, 10.77], [5.51, 6.7, 5.55], [4.4, 2.13, 8.32], [7.85, 7.9, 4.84], [0.7, 0.45, 4.46], [1.42, 8.61, 8.65], [9.12, 9.98, 6.2], [3.35, 6.93, 7.35], [6.59, 4.11, 5.63], [10.01, 7.2, 6.62], [2.05, 4.45, 5.73], [8.36, 3.6, 3.54], [4.46, 5.08, 1.25], [4.58, 0.48, 3.82], [0.57, 10.88, 7.55], [5.88, 0.17, 1.76], [0.05, 3.05, 2.95], [5.72, 8.08, 8.2]], "O": [[10.53, 8.67, 4.44], [5.39, 9.18, 5.83], [4.2, 10.22, 8.06], [10.04, 5.64, 2.77], [0.1, 4.72, 7.57], [2.81, 6.83, 2.66], [4.3, 2.75, 5.56], [5.63, 5.34, 7.8], [0.46, 2.31, 6.44], [6.19, 1.18, 10.21], [6.46, 5.54, 3.26], [6.14, 6.62, 10.53], [10.13, 0.83, 10.85]], "Si": [[7.27, 2.85, 4.68], [9.03, 10.82, 9.94], [0.11, 8.42, 9.9], [5.9, 10.26, 3.32], [6.92, 4.38, 7.3], [10.77, 10.12, 3.79], [3.67, 1.33, 4.98], [5.56, 9.64, 7.38], [5.73, 5.26, 4.73], [9.96, 4.26, 3.61], [9.25, 8.3, 5.6], [2.5, 1.7, 0.23], [6.3, 10.64, 0.13], [0.25, 10.87, 0.92], [1.16, 1.84, 3.14], [5.65, 2.45, 9.32], [3.52, 0.8, 8.08], [1.14, 0.83, 6.19], [7.09, 4.14, 2.51], [3.97, 5.77, 2.68], [9.72, 5.55, 6.69], [3.17, 3.68, 4.8], [1.36, 10.33, 9.1], [2.81, 7.7, 8.71], [5.94, 5.1, 0.21], [5.05, 6.79, 7.19], [7.53, 1.44, 7.53], [5.06, 1.53, 2.45], [3.91, 3.62, 0.44], [5.17, 7.91, 9.93], [9.85, 10.49, 7.66], [7.72, 10.9, 5.61], [0.55, 3.9, 6.15], [6.19, 8.12, 4.8]]}}, "density": {"method": "The volume that VASP's r²SCAN+rVV10 gave after the learned potential's quench.", "known_error": "It was 4% from the measured density (root mean square) in 45 oxide glasses and dense films.", "g_per_cm3": 3.62}, "thermal_conductivity": {"method": "Calculated by the harmonic theory of Allen and Feldman, in r²SCAN+rVV10 without spin, by our plane-wave PAW DFT code. That relaxed the cell's atoms again at its volume, to 0.003 eV/Å, and found its force constants by perturbation theory, at 500 eV and Γ. They were interpolated to 4×4×4 wavevectors, with the long-ranged forces of the Born charges. A mode's diffusivity sums its couplings to the others by the heat flux, and we gave that sum's delta function a Gaussian's standard deviation of 1.6 meV, which is four spacings of the lower half of the modes. The modes have Bose–Einstein statistics, and the structure is frozen at every temperature. Anharmonicity, the long free paths of sound waves, any electrons' heat and a film's interfaces are left out.", "known_error": "It usually reads low, and it failed its check on films. For about 55 bulk oxide glasses at room temperature, it gave a median 0.8 of the measured value, and 0.65 to 1.1 for eight in ten. About a quarter of those were measured as diffusivities, which we multiplied by our own heat capacities. For 19 oxide and nitride films the median was 0.8 too, but that range was 0.5 to 1.6, and it predicted the changes between one laboratory's films no better than assuming none. In–Zn and In–Ga–Zn oxides read 0.45 to 0.75, and no oxide of Hf or Zr could be checked. Other temperatures are nearly unchecked, and the cold values can be much lower still, as Si₃N₄'s was at 100 K.", "at_300_k_w_per_m_k": 0.893, "along_x_y_and_z_at_300_k_w_per_m_k": [0.869, 0.918, 0.893], "by_temperature_w_per_m_k": {"100 K": 0.36, "150 K": 0.557, "200 K": 0.704, "250 K": 0.812, "300 K": 0.893, "400 K": 1.0, "500 K": 1.07, "600 K": 1.11}}, "dielectric_response": {"method": "Perturbation theory in r²SCAN+rVV10 by our DFT code, on a shifted 2×2×2 mesh, with the ions' part from the harmonic modes at Γ. One soft mode can dominate that part in a cell.", "known_error": "These weren't themselves checked against measurements. In 356 oxide cells both constants were a median 2% above those of a method in VASP, whose static constant erred by about 25% against measured oxides. That one was 1.6 to 1.8 times too high for five of nine films with much La or Zr, and only 0.4 to 0.6 of the four highest measured constants, those of Nb₂O₅, SrTa₂O₆, LaLuO₃ and a bismuth borate.", "electronic_dielectric_constant": 3.8, "static_dielectric_constant": 9.78, "mean_born_charges_e": {"Ba": 2.68, "N": -2.4, "O": -2.07, "Si": 3.13}}, "run_times": ["r²SCAN+rVV10 relaxation, perturbation theory with a field and Allen–Feldman sums in our DFT code (97 atoms): 433 s on 16 vCPUs (AMD EPYC)."]}